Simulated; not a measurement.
{"formula": "BaSrMnS3", "space_group": "Pnma", "property": "lattice thermal conductivity", "of": {"temperature_K": 600}, "method": {"name": "the phonons' Boltzmann equation with three-phonon, four-phonon and isotope scattering but none by spins, and wave-like tunnelling between branches, on forces from r²SCAN+rVV10", "program": "The DFT code, phono3py 4.13 and FourPhonon 1.3, with our own scripts for the force constants", "known_error": "In our test of r²SCAN near 300 K on 7 crystals with such strongly damped phonons, it was typically a factor of 1.4 from the measured value, and mostly too low. None of those was a metal or a magnet, or held hydrogen."}, "notes": ["Ba and Sr are ordered here on sites with like surroundings, over which a real sample may mix them at random. The conductivity is the ordered model's. Scattering by disorder is left out, so the disordered alloy's may be several times lower, above all where it mixes unlike masses.", "The conductivity is a mean over directions, for the perfect lattice as it is at 0 K, whether or not that survives to this temperature.", "The force constants were fitted to the forces in 30 randomly displaced supercells, with Born charges found by perturbation theory with PBEsol+U, on the crystal as relaxed in that, with a U of 3.9 eV on Mn.", "The strongest bonds set the cubic forces' share, which says little of a loosely held atom.", "The carriers' medians are weighted by the heat that each mode carries, and that of the free path needn't be the product of the other two. These medians follow whichever modes still carry the heat, so more scattering can raise them.", "Branches are counted from the lowest at each wavevector.", "The phonons' mesh has 273 wavevectors, and a listed mode's share of the heat is that of all its equivalent wavevectors together. The modes nearest Γ also stand for the longer waves that the mesh misses, so their shares, and those of the lowest frequencies, depend on the mesh.", "Tunnelling between branches is in the conductivity, and is left out of the shares of the heat and of the medians.", "An element's sites are numbered in the order in which the structure lists them.", "The heat capacity and the diffusivity too are the vibrations' alone.", "Wavevectors q are in the reciprocal axes of the conventional cell.", "The remaining notes are on the crystal's structure and ground state.", "Without a U, the gap in r²SCAN+rVV10 of a compound with moments on an open d shell can be several times too narrow.", "r²SCAN+rVV10 can choose the wrong magnetic order, or give one to a crystal that really has none."], "caution": "Some of these results are doubtful; see the notes after them.", "values": {"conductivity_W_per_m_K": 0.97, "conductivity_by_axis_W_per_m_K": {"a": 0.73, "b": 1.4, "c": 0.77}, "isotopically_pure_conductivity_W_per_m_K": 0.97, "conductivity_in_100_nm_grains_W_per_m_K": 0.86, "conductivity_by_axis_within_one_100_nm_grain_W_per_m_K": {"a": 0.66, "b": 1.2, "c": 0.67}, "frequency_below_which_heat_is_carried_in_100_nm_grains_cm-1": {"50%": 50, "90%": 124}, "percent_of_heat_by_the_lowest_three_branches_in_100_nm_grains": 45, "lattice_thermal_diffusivity_mm2_per_s": 0.6, "isochoric_heat_capacity_MJ_per_m3_K": 1.61, "heat_carriers": {"median_free_path_nm": 8.5, "median_speed_km_per_s": 2.3, "median_lifetime_ps": 3.7, "percent_of_heat_capacity_that_carries_half_the_heat": 0.94}, "frequency_below_which_heat_is_carried_cm-1": {"50%": 47, "90%": 117}, "percent_of_heat_by_frequency_cm-1": {"0 to 20": 12, "20 to 40": 31, "40 to 60": 21, "60 to 80": 15, "80 to 100": 7, "100 to 120": 5, "120 to 140": 4, "140 to 160": 1, "over 160": 4}, "percent_of_heat_by_branch": {"1": 18, "2": 17, "3": 15, "4": 7, "5": 10, "6": 3, "7 to 72": 30}, "modes_that_carry_the_most_heat": [{"branch": 3, "at": "q = (0, 1/13, 0)", "equivalent_wavevectors": 2, "frequency_cm-1": 28, "speed_km_per_s": 4.7, "lifetime_ps": 18, "percent_of_heat": 4.6}, {"branch": 5, "at": "q = (1/7, 1/13, 1/3)", "equivalent_wavevectors": 8, "frequency_cm-1": 49, "speed_km_per_s": 4.2, "lifetime_ps": 5.0, "percent_of_heat": 3.5}, {"branch": 5, "at": "q = (0, 1/13, 1/3)", "equivalent_wavevectors": 4, "frequency_cm-1": 42, "speed_km_per_s": 4.2, "lifetime_ps": 7.2, "percent_of_heat": 3.0}, {"branch": 4, "at": "q = (1/7, 0, 1/3)", "equivalent_wavevectors": 4, "frequency_cm-1": 39, "speed_km_per_s": 4.0, "lifetime_ps": 6.0, "percent_of_heat": 2.2}, {"branch": 2, "at": "q = (0, 0, 1/3)", "equivalent_wavevectors": 2, "frequency_cm-1": 19, "speed_km_per_s": 2.7, "lifetime_ps": 18, "percent_of_heat": 2.0}, {"branch": 1, "at": "q = (1/7, 0, 0)", "equivalent_wavevectors": 2, "frequency_cm-1": 15, "speed_km_per_s": 2.6, "lifetime_ps": 28, "percent_of_heat": 2.0}, {"branch": 3, "at": "q = (0, 0, 1/3)", "equivalent_wavevectors": 2, "frequency_cm-1": 30, "speed_km_per_s": 3.8, "lifetime_ps": 8.8, "percent_of_heat": 1.9}, {"branch": 3, "at": "q = (1/7, 1/13, 0)", "equivalent_wavevectors": 4, "frequency_cm-1": 39, "speed_km_per_s": 4.5, "lifetime_ps": 4.6, "percent_of_heat": 1.9}], "heat_capacity_weighted_anharmonic_linewidth_percent_of_frequency": 4.2, "cubic_forces_at_classical_thermal_displacements_percent_of_harmonic": 28, "four_phonon_percent_of_heat_carrying_phonons_scattering": 14, "tunnelling_percent_of_conductivity": 23}, "structure": {"cell": {"a": 8.711, "b": 4.268, "c": 16.309}, "sites": [["Ba", "4c", 0.0788, 0.25, 0.208], ["Sr", "4c", 0.2482, 0.25, 0.9559], ["Mn", "4c", 0.1234, 0.25, 0.6298], ["S", "4c", 0.1847, 0.25, 0.7741], ["S", "4c", 0.3671, 0.25, 0.5629], ["S", "4c", 0.4999, 0.25, 0.0978]], "relaxed_in": "r²SCAN+rVV10", "starting_structure": "a calculated one from the Open Quantum Materials Database"}, "ground_state": {"method": "r²SCAN+rVV10", "program": "dft", "energy_above_hull_meV_per_atom": 29, "magnetic_order": "antiferromagnetic"}, "notes_on_the_results": {"notes": ["The forces are those of the antiferromagnetic state that was calculated, at 0 K. Its spins then have less symmetry than the crystal, so the fit averages the force constants over their domains, and misses the harmonic forces by 0.3%. Heat that the spins carry is left out, and so is their scattering of phonons. That scattering would lower the lattice's part, above all where the spins are disordered. In our test at 300 K, MnF₂, MnO and MnTe, and NiO and Fe₂O₃ with a U, came out at 0.7 to 1.4 times their measured conductivities, but Cr₂O₃ at 3.4 times.", "The conductivity would be 14% higher without four-phonon scattering, and 1% lower in the relaxation-time approximation.", "Our own correction for the longest sound waves, which phono3py's mesh samples poorly, gives 11% of the conductivity.", "The grains' walls are taken to scatter every phonon. The conductivity in grains includes 0.22 W/(m K) of tunnelling, which was calculated again with the walls' scattering added to the modes' widths. The values by axis within one grain include tunnelling.", "Tunnelling isn't calculated again for the mean values without four-phonon scattering and with one isotope of each element, but is held at 0.22 W/(m K).", "By the fitted force constants, the lowest optical mode at Γ is 39 cm⁻¹, moving the atoms mostly along a, with 62% of its kinetic energy on Ba, 15% on S (12% on S1) and 15% on Sr; and the lowest mode of the waves that double the cell, at q = (0, 0, 1/2), is 26 cm⁻¹, moving the atoms mostly along a, with 43% of its kinetic energy on Ba, 23% on S, 22% on Sr and 12% on Mn. Under 40 cm⁻¹ the fit can be off by tens of cm⁻¹, and can hide a weak instability. A mode can be low because its atoms are heavy, so these shares needn't show which atom is held most loosely.", "At 600 K its phonons are strongly damped. Heat then also shifts their frequencies, which is left out, and can change the value by a third or more.", "A separate calculation of its harmonic spectrum, by frozen waves, found no imaginary mode at its own wavevectors."]}, "run_times": {"this_property": ["Drawing of randomly displaced supercells: 3 s on 4 vCPUs (AMD EPYC).", "r²SCAN+rVV10 single point, 32 runs (spin-polarised): from 61 s (144 atoms, 2 k-points) to 6.2 min (144 atoms, 2×2×2 k-mesh) on 16 vCPUs, summing to 76 min.", "r²SCAN+rVV10 single point, 2 runs (240 atoms, 2×2×2 k-mesh, spin-polarised): 5.6 min each on 32 vCPUs (Intel Xeon).", "PBEsol+U single point, 2 runs (48 atoms, spin-polarised): 12 s (8 k-points) and 42 s (36 k-points) on 16 vCPUs (Intel Xeon).", "PBEsol+U relaxation (48 atoms, 8 k-points, spin-polarised, 6 steps): 30 s on 16 vCPUs (Intel Xeon).", "PBEsol+U single point with band energies, 2 runs (48 atoms, 36 k-points, spin-polarised): 51 s (bands at 5 k-points) and 96 s (bands at 34 k-points) on 16 vCPUs (Intel Xeon).", "PBEsol+U DFPT permittivity and Born charges with their ground state (48 atoms, 18 k-points, further k-points of its own for the field's response, spin-polarised): 7.3 min on 16 vCPUs (Intel Xeon).", "phono3py and FourPhonon, phonon Boltzmann transport with three-phonon scattering and randomly sampled four-phonon processes, after a fit of force constants to given forces (24 atoms, 273 three-phonon q-points): 4.2 min on 16 vCPUs (Intel Xeon).", "Together these used 30 vCPU-hours."]}}